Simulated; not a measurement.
{"title": "Rh dissolved in Al", "series": ["Guests in Al, on the host's site", "Rh in elemental metals, on the host's site"], "method": "Plane-wave PAW DFT in our DFT code, in a neutral periodic cell of the ideal crystal, of fixed size, at 0 K, with no zero-point energy or spin–orbit coupling. The learned potential PET-MAD-S 1.6 proposed starting structures, and gives none of the values. r²SCAN relaxed them with quicker settings: a 2×2×2 k-mesh, a smearing of 0.2 eV, coarser grids, larger cores for a host's late metals, and plane waves that fade out around 390 eV. r²SCAN's energies are single points at those structures, on a 9×9×9 mesh (interpolated from a coarser one) with that cutoff at 450 eV and a search for lower electronic and magnetic states, and are extrapolated from a smearing of 0.1 eV to none. PBEsol, RPBE and optB86b-vdW gave single points on the coarse mesh, with spin only where r²SCAN has moments and with those structures stretched to each one's own lattice, and take r²SCAN's correction for the mesh.", "definitions": "A solution energy is that of putting one guest atom in the crystal, and is positive where that costs energy. The guest comes from face-centred cubic Rh. A removed host atom joins the host. A relaxation volume is by how much the defect would swell a free crystal, from the cell's pressure. The strain energy is roughly what that swelling would take off the solution energy, and hasn't been taken off. A route's highest saddle includes the making of any vacancy, and so is its activation energy in equilibrium, along its easiest direction. Routes and sites that aren't listed aren't compared, and may be lower.", "known_errors": "These solution energies haven't been checked against measurements. In metals, solutes' activation energies by vacancies were on average 6% off the measured ones, and their differences 74%. That misses our mark for the differences. In tests, a final mesh 1.6 times as dense moved 9 solution energies by 0.03 eV on average (0.9% of their size, and 0.06 eV at most). Cells of twice the size moved 15 solution energies by 0.05 eV on average (1.4% of their size, and 0.19 eV at most). VASP in our DFT code's place moved 9 solution energies by 0.01 eV on average (0.3% of their size, and 0.03 eV at most).", "host": {"name": "Al", "structure": "face-centred cubic", "space_group": "Fm-3m (225)", "r²SCAN lattice constants, Å": [3.995, 3.995, 3.995], "r²SCAN bulk modulus, GPa": 91, "supercell": "108 sites, at least 11.98 Å from their images"}, "sites": {"on the Al site": {"solution energy, eV": {"r²SCAN": -2.14, "PBEsol": -1.97, "RPBE": -2.0, "optB86b-vdW": -1.95}, "agreement": "r²SCAN, PBEsol, RPBE and optB86b-vdW put it from -2.14 to -1.95 eV, a spread of 9% of r²SCAN's value.", "in r²SCAN": {"guest's nearest atoms' distances, Å": {"Al": [2.77, 2.77, 2.77, 2.77, 2.77, 2.77, 2.77, 2.77, 2.77, 2.77, 2.77, 2.77]}, "guest's moment, μB": 0.0, "relaxation volume, Å³": -7.5, "those distances in the perfect crystal, Å": {"Al": [2.82, 2.82, 2.82, 2.82, 2.82, 2.82, 2.82, 2.82, 2.82, 2.82, 2.82, 2.82]}, "guest's distance from the site, Å": 0.0, "largest move of a host atom, Å": 0.05, "strain energy of the fixed cell, eV": 0.01, "atoms around the guest (x y z from it, Å)": "Al -1.96 -1.96 0.00; Al 0.00 -1.96 -1.96; Al 0.00 -1.96 1.96; Al 1.96 -1.96 0.00; Al -1.96 0.00 1.96; Al -1.96 0.00 -1.96; Al 1.96 0.00 1.96; Al 1.96 0.00 -1.96; Al -1.96 1.96 0.00; Al 0.00 1.96 1.96; Al 0.00 1.96 -1.96; Al 1.96 1.96 0.00"}}}, "compared": {"each route's highest saddle over the guest on its lowest site, eV": {"by vacancies": {"r²SCAN": 2.26, "PBEsol": 2.13, "RPBE": 1.86, "optB86b-vdW": 1.87}}}, "run_times": ["r²SCAN relaxation of the perfect supercell, in our DFT code (108 atoms): 19 s on 16 vCPUs (AMD EPYC).", "r²SCAN single points at the full cutoff, on the fine mesh with a search for lower electronic states, and on the coarse mesh, in our DFT code, 2 runs (108 atoms): 19 to 22 s each on one H100.", "single points in PBEsol, RPBE, optB86b-vdW, in our DFT code, 2 runs (108 atoms): 8 s each on one H100.", "relaxations of a reference crystal or molecule in each functional, in our DFT code, 4 runs (1 atoms): 5 to 12 s each on 8 vCPUs (AMD EPYC).", "a search for single sites' forms with the learned potential PET-MAD-S 1.6, which only proposes structures (108 atoms): 128 s on 4 vCPUs (AMD EPYC).", "r²SCAN relaxations of one site, in our DFT code (108 atoms): 81 s on 8 vCPUs (AMD EPYC 9755)."]}